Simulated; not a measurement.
{"material": "amorphous Ge₀.₈Al₀.₂O₁.₉ on GaN", "family": "amorphous insulators on GaN and silicon carbide", "design": {"channel": "GaN", "host": "Ge", "guest": "Al", "share": 0.2, "nitrogen": 0}, "what": "one periodic stack of amorphous Ge₀.₈Al₀.₂O₁.₉ and GaN(0001), with two interfaces", "formula": "Al8Ga120Ge32H18N120O85", "method": "Quenched from the melt with the learned potential PET-MAD, and partly relaxed in r²SCAN with the channel's inner planes held. The barriers use this stack's line-up, HSE06 edges for the channel, and dielectric-dependent PBE0 edges for the vibrating glass. The channel is two mirrored halves, whose backs are capped with hydrogen and face each other across a gap.", "check_against_measurements": {"summary": "Barriers for holes were compared with 18 photoemission values from three groups, mostly of simple oxides on GaN. A change of insulator within one group's values was 0.63 eV off, against 1.03 eV for predicting no change, but among the metal oxides alone it was hardly better than predicting no change. Barriers for electrons failed the same check (1.6 eV off, no better than no change), and oxynitrides, the interface's own dipole and the other properties are unchecked.", "properties": {"barrier for holes": {"bar": "missed, with an error in a change of 0.63 eV, where 0.5 was allowed and predicting no change gives 1.03", "least_change_taken_as_resolved": "0.65 eV"}}, "failed": {"barrier for electrons": "an error in a change of 1.63 eV, against a bar of 0.50 and 1.60 for predicting no change"}}, "known_limit": "Against 12 measured cases on GaN and SiC, ten of this method's conduction edges were within about 0.8 eV, as often high as low. MgO's was about 3 eV too low, and that of an oxide of Al and Ti 1.5 eV too high. So a change in the barrier for electrons between insulators was no better than predicting none.", "caveats": ["By our own rule, a cell is partly crystallised if its cations' strongest Bragg peak is over half a perfect crystal's. Glassy ones have 0.15 to 0.4 of it, and some lie between.", "The hybrid's gaps of these glasses can miss those of real films by about 2 eV either way. Silica's is 9.9 eV against a measured 8.9 (Afanas'ev and Stesmans, 2000), and MgO's barriers on GaN are 2.3 eV for holes and 0.1 for electrons, against a measured 1.2 and 2.8 (Supardan and colleagues, 2019)."], "quench_ps": 13.8, "partly_crystallised": false, "strongest_bragg_peak_of_the_cations": 0.297, "barriers_ev": {"electrons": 0.659, "holes": 2.746}, "r2scan_gap_at_one_k_point_ev": 2.149, "largest_force_left_ev_angstrom": 0.109, "structure_from_learned_potential": {"lattice_angstrom": [[9.567, 5.524, 0.0], [-9.567, 5.524, 0.0], [0.0, 0.0, 48.034]], "sites_fractional": [["Ga", 0.9991, 0.5039, 0.5846], ["Ga", 0.1683, 0.8322, 0.5856], ["Ga", 0.9989, 0.9996, 0.5811], ["Ga", 0.1659, 0.3305, 0.5844], ["Ga", 0.3309, 0.665, 0.5838], ["Ga", 0.3323, 0.1632, 0.5837], ["Ga", 0.4998, 0.5054, 0.5837], ["Ga", 0.6711, 0.8377, 0.5841], ["Ga", 0.5006, 0.9961, 0.5833], ["Ga", 0.67, 0.3293, 0.5863], ["Ga", 0.8294, 0.6633, 0.5848], ["Ga", 0.8329, 0.1688, 0.5817], ["N", 0.1679, 0.6697, 0.5703], ["N", 0.3329, 0.9981, 0.5706], ["N", 0.1681, 0.1683, 0.5701], ["N", 0.3292, 0.4963, 0.5708], ["N", 0.4997, 0.8283, 0.5707], ["N", 0.5014, 0.3344, 0.5732], ["N", 0.6662, 0.6693, 0.57], ["N", 0.8339, 0.0021, 0.5689], ["N", 0.6639, 0.1637, 0.5698], ["N", 0.8283, 0.497, 0.5707], ["N", 0.0008, 0.8311, 0.5717], ["N", 0.0037, 0.3372, 0.5712], ["Ga", 0.1668, 0.6674, 0.5303], ["Ga", 0.3328, 0.999, 0.5302], ["Ga", 0.1673, 0.1677, 0.5297], ["Ga", 0.3328, 0.4996, 0.5302], ["Ga", 0.5001, 0.8323, 0.5303], ["Ga", 0.5011, 0.3338, 0.5312], ["Ga", 0.667, 0.6675, 0.5301], ["Ga", 0.8326, 0.9998, 0.5292], ["Ga", 0.6658, 0.1665, 0.5298], ["Ga", 0.8322, 0.4994, 0.5306], ["Ga", 0.0003, 0.832, 0.5306], ["Ga", 0.0012, 0.3347, 0.5303], ["N", 0.0, 0.5, 0.5167], ["N", 0.1667, 0.8333, 0.5167], ["N", 0.0, 0.0, 0.5167], ["N", 0.1667, 0.3333, 0.5167], ["N", 0.3333, 0.6667, 0.5167], ["N", 0.3333, 0.1667, 0.5167], ["N", 0.5, 0.5, 0.5167], ["N", 0.6667, 0.8333, 0.5167], ["N", 0.5, 0.0, 0.5167], ["N", 0.6667, 0.3333, 0.5167], ["N", 0.8333, 0.6667, 0.5167], ["N", 0.8333, 0.1667, 0.5167], ["Ga", 0.0, 0.5, 0.476], ["Ga", 0.1667, 0.8333, 0.476], ["Ga", 0.0, 0.0, 0.476], ["Ga", 0.1667, 0.3333, 0.476], ["Ga", 0.3333, 0.6667, 0.476], ["Ga", 0.3333, 0.1667, 0.476], ["Ga", 0.5, 0.5, 0.476], ["Ga", 0.6667, 0.8333, 0.476], ["Ga", 0.5, 0.0, 0.476], ["Ga", 0.6667, 0.3333, 0.476], ["Ga", 0.8333, 0.6667, 0.476], ["Ga", 0.8333, 0.1667, 0.476], ["N", 0.1667, 0.6667, 0.4627], ["N", 0.3333, 1.0, 0.4627], ["N", 0.1667, 0.1667, 0.4627], ["N", 0.3333, 0.5, 0.4627], ["N", 0.5, 0.8333, 0.4627], ["N", 0.5, 0.3333, 0.4627], ["N", 0.6667, 0.6667, 0.4627], ["N", 0.8333, 1.0, 0.4627], ["N", 0.6667, 0.1667, 0.4627], ["N", 0.8333, 0.5, 0.4627], ["N", 0.0, 0.8333, 0.4627], ["N", 1.0, 0.3333, 0.4627], ["Ga", 0.1667, 0.6667, 0.4219], ["Ga", 0.3333, 1.0, 0.4219], ["Ga", 0.1667, 0.1667, 0.4219], ["Ga", 0.3333, 0.5, 0.4219], ["Ga", 0.5, 0.8333, 0.4219], ["Ga", 0.5, 0.3333, 0.4219], ["Ga", 0.6667, 0.6667, 0.4219], ["Ga", 0.8333, 1.0, 0.4219], ["Ga", 0.6667, 0.1667, 0.4219], ["Ga", 0.8333, 0.5, 0.4219], ["Ga", 0.0, 0.8333, 0.4219], ["Ga", 1.0, 0.3333, 0.4219], ["N", 0.0, 0.5, 0.4086], ["N", 0.1667, 0.8333, 0.4086], ["N", 0.0, 0.0, 0.4086], ["N", 0.1667, 0.3333, 0.4086], ["N", 0.3333, 0.6667, 0.4086], ["N", 0.3333, 0.1667, 0.4086], ["N", 0.5, 0.5, 0.4086], ["N", 0.6667, 0.8333, 0.4086], ["N", 0.5, 0.0, 0.4086], ["N", 0.6667, 0.3333, 0.4086], ["N", 0.8333, 0.6667, 0.4086], ["N", 0.8333, 0.1667, 0.4086], ["Ga", 0.0, 0.5, 0.3678], ["Ga", 0.1667, 0.8333, 0.3678], ["Ga", 0.0, 0.0, 0.3678], ["Ga", 0.1667, 0.3333, 0.3678], ["Ga", 0.3333, 0.6667, 0.3678], ["Ga", 0.3333, 0.1667, 0.3678], ["Ga", 0.5, 0.5, 0.3678], ["Ga", 0.6667, 0.8333, 0.3678], ["Ga", 0.5, 0.0, 0.3678], ["Ga", 0.6667, 0.3333, 0.3678], ["Ga", 0.8333, 0.6667, 0.3678], ["Ga", 0.8333, 0.1667, 0.3678], ["N", 0.1667, 0.6667, 0.3545], ["N", 0.3333, 1.0, 0.3545], ["N", 0.1667, 0.1667, 0.3545], ["N", 0.3333, 0.5, 0.3545], ["N", 0.5, 0.8333, 0.3545], ["N", 0.5, 0.3333, 0.3545], ["N", 0.6667, 0.6667, 0.3545], ["N", 0.8333, 1.0, 0.3545], ["N", 0.6667, 0.1667, 0.3545], ["N", 0.8333, 0.5, 0.3545], ["N", 0.0, 0.8333, 0.3545], ["N", 1.0, 0.3333, 0.3545], ["H", 0.3333, 1.0, 0.3333], ["H", 0.1667, 0.1667, 0.3333], ["H", 0.3333, 0.5, 0.3333], ["H", 0.5, 0.8333, 0.3333], ["H", 0.6667, 0.6667, 0.3333], ["H", 0.6667, 0.1667, 0.3333], ["H", 0.8333, 0.5, 0.3333], ["H", 0.0, 0.8333, 0.3333], ["H", 1.0, 0.3333, 0.3333], ["Ga", 0.0007, 0.4997, 0.9997], ["Ga", 0.1651, 0.8362, 0.0007], ["Ga", 0.0013, 0.0013, 0.9969], ["Ga", 0.1669, 0.3285, 0.998], ["Ga", 0.3288, 0.6644, 0.0015], ["Ga", 0.3417, 0.1668, 0.9993], ["Ga", 0.4989, 0.4979, 0.0013], ["Ga", 0.6678, 0.8322, 0.0026], ["Ga", 0.4993, 0.0002, 0.0018], ["Ga", 0.6699, 0.3373, 0.9981], ["Ga", 0.8351, 0.6692, 0.0008], ["Ga", 0.8325, 0.166, 0.9978], ["N", 0.1658, 0.6686, 0.0136], ["N", 0.334, 0.9985, 0.0143], ["N", 0.1722, 0.1652, 0.0122], ["N", 0.3306, 0.4989, 0.013], ["N", 0.4982, 0.8315, 0.0135], ["N", 0.5044, 0.3351, 0.0138], ["N", 0.666, 0.6659, 0.0147], ["N", 0.8331, 0.0011, 0.0128], ["N", 0.6663, 0.1677, 0.0127], ["N", 0.8375, 0.5038, 0.0136], ["N", 0.9995, 0.837, 0.0134], ["N", 0.001, 0.3305, 0.0123], ["Ga", 0.1659, 0.667, 0.0541], ["Ga", 0.3332, 0.0002, 0.0544], ["Ga", 0.1675, 0.1661, 0.0529], ["Ga", 0.3326, 0.499, 0.0538], ["Ga", 0.4997, 0.8332, 0.0545], ["Ga", 0.501, 0.3331, 0.0539], ["Ga", 0.6668, 0.6662, 0.0546], ["Ga", 0.8346, 0.0013, 0.0534], ["Ga", 0.6676, 0.1679, 0.0534], ["Ga", 0.8338, 0.5004, 0.0538], ["Ga", 0.9997, 0.8345, 0.0537], ["Ga", 0.0004, 0.3325, 0.0531], ["N", 0.0, 0.5, 0.0674], ["N", 0.1667, 0.8333, 0.0674], ["N", 0.0, 0.0, 0.0674], ["N", 0.1667, 0.3333, 0.0674], ["N", 0.3333, 0.6667, 0.0674], ["N", 0.3333, 0.1667, 0.0674], ["N", 0.5, 0.5, 0.0674], ["N", 0.6667, 0.8333, 0.0674], ["N", 0.5, 0.0, 0.0674], ["N", 0.6667, 0.3333, 0.0674], ["N", 0.8333, 0.6667, 0.0674], ["N", 0.8333, 0.1667, 0.0674], ["Ga", 0.0, 0.5, 0.1081], ["Ga", 0.1667, 0.8333, 0.1081], ["Ga", 0.0, 0.0, 0.1081], ["Ga", 0.1667, 0.3333, 0.1081], ["Ga", 0.3333, 0.6667, 0.1081], ["Ga", 0.3333, 0.1667, 0.1081], ["Ga", 0.5, 0.5, 0.1081], ["Ga", 0.6667, 0.8333, 0.1081], ["Ga", 0.5, 0.0, 0.1081], ["Ga", 0.6667, 0.3333, 0.1081], ["Ga", 0.8333, 0.6667, 0.1081], ["Ga", 0.8333, 0.1667, 0.1081], ["N", 0.1667, 0.6667, 0.1215], ["N", 0.3333, 1.0, 0.1215], ["N", 0.1667, 0.1667, 0.1215], ["N", 0.3333, 0.5, 0.1215], ["N", 0.5, 0.8333, 0.1215], ["N", 0.5, 0.3333, 0.1215], ["N", 0.6667, 0.6667, 0.1215], ["N", 0.8333, 1.0, 0.1215], ["N", 0.6667, 0.1667, 0.1215], ["N", 0.8333, 0.5, 0.1215], ["N", 0.0, 0.8333, 0.1215], ["N", 1.0, 0.3333, 0.1215], ["Ga", 0.1667, 0.6667, 0.1622], ["Ga", 0.3333, 1.0, 0.1622], ["Ga", 0.1667, 0.1667, 0.1622], ["Ga", 0.3333, 0.5, 0.1622], ["Ga", 0.5, 0.8333, 0.1622], ["Ga", 0.5, 0.3333, 0.1622], ["Ga", 0.6667, 0.6667, 0.1622], ["Ga", 0.8333, 1.0, 0.1622], ["Ga", 0.6667, 0.1667, 0.1622], ["Ga", 0.8333, 0.5, 0.1622], ["Ga", 0.0, 0.8333, 0.1622], ["Ga", 1.0, 0.3333, 0.1622], ["N", 0.0, 0.5, 0.1755], ["N", 0.1667, 0.8333, 0.1755], ["N", 0.0, 0.0, 0.1755], ["N", 0.1667, 0.3333, 0.1755], ["N", 0.3333, 0.6667, 0.1755], ["N", 0.3333, 0.1667, 0.1755], ["N", 0.5, 0.5, 0.1755], ["N", 0.6667, 0.8333, 0.1755], ["N", 0.5, 0.0, 0.1755], ["N", 0.6667, 0.3333, 0.1755], ["N", 0.8333, 0.6667, 0.1755], ["N", 0.8333, 0.1667, 0.1755], ["Ga", 0.0, 0.5, 0.2163], ["Ga", 0.1667, 0.8333, 0.2163], ["Ga", 0.0, 0.0, 0.2163], ["Ga", 0.1667, 0.3333, 0.2163], ["Ga", 0.3333, 0.6667, 0.2163], ["Ga", 0.3333, 0.1667, 0.2163], ["Ga", 0.5, 0.5, 0.2163], ["Ga", 0.6667, 0.8333, 0.2163], ["Ga", 0.5, 0.0, 0.2163], ["Ga", 0.6667, 0.3333, 0.2163], ["Ga", 0.8333, 0.6667, 0.2163], ["Ga", 0.8333, 0.1667, 0.2163], ["N", 0.1667, 0.6667, 0.2296], ["N", 0.3333, 1.0, 0.2296], ["N", 0.1667, 0.1667, 0.2296], ["N", 0.3333, 0.5, 0.2296], ["N", 0.5, 0.8333, 0.2296], ["N", 0.5, 0.3333, 0.2296], ["N", 0.6667, 0.6667, 0.2296], ["N", 0.8333, 1.0, 0.2296], ["N", 0.6667, 0.1667, 0.2296], ["N", 0.8333, 0.5, 0.2296], ["N", 0.0, 0.8333, 0.2296], ["N", 1.0, 0.3333, 0.2296], ["H", 0.3333, 1.0, 0.2508], ["H", 0.1667, 0.1667, 0.2508], ["H", 0.3333, 0.5, 0.2508], ["H", 0.5, 0.8333, 0.2508], ["H", 0.6667, 0.6667, 0.2508], ["H", 0.6667, 0.1667, 0.2508], ["H", 0.8333, 0.5, 0.2508], ["H", 0.0, 0.8333, 0.2508], ["H", 1.0, 0.3333, 0.2508], ["Ge", 0.6594, 0.7983, 0.8993], ["Al", 0.5238, 0.7318, 0.8382], ["O", 0.8011, 0.6147, 0.7938], ["O", 0.3954, 0.5211, 0.6726], ["O", 0.784, 0.4542, 0.8421], ["O", 0.5453, 0.706, 0.7196], ["O", 0.3324, 0.8927, 0.8307], ["O", 0.2758, 0.5311, 0.7457], ["O", 0.8165, 0.166, 0.96], ["O", 0.3123, 0.3891, 0.8486], ["Ge", 0.9763, 0.3198, 0.7952], ["Ge", 0.7753, 0.2747, 0.9409], ["O", 0.14, 0.431, 0.8101], ["O", 0.1414, 0.7074, 0.9172], ["O", 0.5523, 0.2864, 0.757], ["O", 0.4471, 0.7893, 0.6704], ["O", 0.6371, 0.7619, 0.8649], ["O", 0.3307, 0.6865, 0.9604], ["O", 0.6655, 0.2885, 0.6232], ["Ge", 0.9452, 0.2723, 0.8889], ["O", 0.1602, 0.0448, 0.6659], ["Al", 0.6076, 0.3366, 0.8422], ["O", 0.6169, 0.1767, 0.9218], ["O", 0.0099, 0.735, 0.7307], ["O", 0.3823, 1.0, 0.6682], ["O", 0.643, 0.2588, 0.6805], ["Ge", 0.7367, 0.2456, 0.6507], ["O", 0.9007, 0.3329, 0.6659], ["O", 0.6075, 0.9307, 0.8313], ["Ge", 0.0754, 0.0456, 0.8325], ["Ge", 0.2143, 0.4725, 0.8437], ["O", 0.6911, 0.8799, 0.6219], ["O", 0.2827, 0.6284, 0.6214], ["O", 0.2018, 0.1073, 0.8587], ["O", 0.9935, 0.0312, 0.961], ["O", 0.5269, 0.5299, 0.7624], ["Al", 0.5173, 0.692, 0.684], ["O", 0.4317, 0.1791, 0.9658], ["O", 0.4607, 0.9612, 0.6198], ["O", 0.07, 0.3993, 0.8664], ["Ge", 0.1659, 0.5938, 0.9381], ["O", 0.5078, 0.0337, 0.7829], ["O", 0.5108, 0.8112, 0.912], ["O", 0.9886, 0.5355, 0.6203], ["O", 0.0504, 0.6883, 0.6726], ["Ge", 0.1989, 0.3345, 0.9265], ["O", 0.4909, 0.3839, 0.7074], ["O", 0.1032, 0.1533, 0.802], ["Ge", 0.4547, 0.6471, 0.7494], ["O", 0.2137, 0.8178, 0.7775], ["O", 0.2797, 0.123, 0.6206], ["O", 0.57, 0.1781, 0.8245], ["Ge", 0.4711, 0.3663, 0.7424], ["O", 0.6788, 0.0603, 0.6594], ["O", 0.4906, 0.5596, 0.6205], ["O", 0.1107, 0.9945, 0.7518], ["O", 0.2144, 0.3274, 0.9616], ["Ge", 0.4942, 0.943, 0.6542], ["Ge", 0.6525, 0.6218, 0.6414], ["Al", 0.9664, 0.0094, 0.926], ["O", 0.2131, 0.4952, 0.9169], ["O", 0.8239, 0.6967, 0.9632], ["Al", 0.3936, 0.8863, 0.7626], ["O", 0.8, 0.6792, 0.6212], ["O", 0.034, 0.1992, 0.911], ["O", 0.8484, 0.1695, 0.8102], ["Ge", 0.107, 0.1382, 0.6441], ["O", 0.055, 0.6499, 0.8238], ["O", 0.6098, 0.4577, 0.6545], ["Ge", 0.6224, 0.5535, 0.797], ["O", 0.0496, 0.9201, 0.9132], ["O", 0.9842, 0.0301, 0.6184], ["O", 0.2772, 0.2821, 0.751], ["O", 0.3132, 0.3022, 0.907], ["O", 0.6267, 0.7932, 0.9633], ["O", 0.7423, 0.3798, 0.9627], ["Ge", 0.3274, 0.2744, 0.8714], ["Ge", 0.1581, 0.8699, 0.9281], ["O", 0.1753, 0.8265, 0.6261], ["Ge", 0.4602, 0.0917, 0.9394], ["Al", 0.8017, 0.0632, 0.8394], ["Ge", 0.504, 0.998, 0.8194], ["O", 0.0179, 0.2777, 0.7618], ["O", 0.4943, 0.302, 0.8687], ["Ge", 0.1601, 0.3567, 0.74], ["O", 0.3258, 0.9174, 0.7322], ["O", 0.1764, 0.8672, 0.9638], ["Ge", 0.1591, 0.8692, 0.7442], ["O", 0.7825, 0.5392, 0.7048], ["O", 0.5704, 0.6605, 0.8106], ["Ge", 0.6381, 0.4099, 0.6866], ["O", 0.55, 0.3797, 0.8092], ["O", 0.5164, 0.5022, 0.9635], ["O", 0.9109, 0.9945, 0.8438], ["O", 0.3435, 0.6472, 0.8436], ["Ge", 0.1968, 0.1286, 0.7759], ["O", 0.8023, 0.9435, 0.9116], ["O", 0.1636, 0.5226, 0.6632], ["O", 0.9548, 0.1104, 0.6636], ["Ge", 0.6611, 0.6432, 0.95], ["Ge", 0.2589, 0.9915, 0.6448], ["Ge", 0.042, 0.4044, 0.6874], ["Ge", 0.8205, 0.0321, 0.6379], ["Ge", 0.883, 0.534, 0.8128], ["O", 0.3292, 0.12, 0.7919], ["Ge", 0.1706, 0.8196, 0.8137], ["O", 0.0137, 0.4929, 0.7147], ["O", 0.895, 0.4208, 0.7888], ["O", 0.1941, 0.3243, 0.6279], ["Ge", 0.9643, 0.6151, 0.7031], ["O", 0.4974, 0.9695, 0.9614], ["O", 0.8064, 0.1507, 0.8698], ["Al", 0.1165, 0.6429, 0.6429], ["O", 0.0439, 0.4989, 0.9629], ["O", 0.3303, 0.9914, 0.9161], ["O", 0.0754, 0.9038, 0.8159], ["O", 0.6751, 0.7331, 0.6684], ["Al", 0.5099, 0.2096, 0.79], ["O", 0.4615, 0.7784, 0.7695], ["O", 0.1122, 0.3127, 0.7054], ["O", 0.6451, 0.6464, 0.9145], ["Ge", 0.3044, 0.5081, 0.6428], ["O", 0.897, 0.3568, 0.9135], ["O", 0.8386, 0.1804, 0.6198], ["Ge", 0.4965, 0.8202, 0.9473]]}, "structure_after_r2scan": {"lattice_angstrom": [[9.567, 5.524, 0.0], [-9.567, 5.524, 0.0], [0.0, 0.0, 48.034]], "sites_fractional": [["Ga", 0.9987, 0.5036, 0.5845], ["Ga", 0.1683, 0.8324, 0.5854], ["Ga", 0.9985, 0.0002, 0.5809], ["Ga", 0.1676, 0.3315, 0.5842], ["Ga", 0.3309, 0.6659, 0.584], ["Ga", 0.3318, 0.1633, 0.5839], ["Ga", 0.5008, 0.5067, 0.5838], ["Ga", 0.6718, 0.8397, 0.5845], ["Ga", 0.501, 0.9967, 0.5834], ["Ga", 0.6696, 0.3295, 0.5862], ["Ga", 0.8298, 0.6644, 0.5848], ["Ga", 0.834, 0.1711, 0.5821], ["N", 0.168, 0.6698, 0.5704], ["N", 0.3333, 0.9987, 0.5708], ["N", 0.1685, 0.1684, 0.5701], ["N", 0.3306, 0.4982, 0.571], ["N", 0.5, 0.8289, 0.5709], ["N", 0.5008, 0.3349, 0.5734], ["N", 0.6667, 0.6709, 0.5703], ["N", 0.834, 0.004, 0.5691], ["N", 0.6645, 0.1643, 0.57], ["N", 0.8284, 0.4978, 0.5708], ["N", 0.001, 0.832, 0.5718], ["N", 0.0047, 0.3377, 0.5712], ["Ga", 0.1669, 0.6674, 0.5302], ["Ga", 0.3329, 0.9992, 0.5303], ["Ga", 0.1674, 0.1677, 0.5296], ["Ga", 0.3328, 0.4998, 0.5301], ["Ga", 0.5002, 0.8325, 0.5303], ["Ga", 0.5009, 0.3338, 0.5312], ["Ga", 0.6671, 0.6678, 0.5301], ["Ga", 0.8324, 0.0001, 0.5293], ["Ga", 0.666, 0.1665, 0.5298], ["Ga", 0.8322, 0.4995, 0.5305], ["Ga", 0.0003, 0.832, 0.5305], ["Ga", 0.0013, 0.3346, 0.5303], ["N", 0.0, 0.5, 0.5167], ["N", 0.1667, 0.8333, 0.5167], ["N", 0.0, 0.0, 0.5167], ["N", 0.1667, 0.3333, 0.5167], ["N", 0.3333, 0.6667, 0.5167], ["N", 0.3333, 0.1667, 0.5167], ["N", 0.5, 0.5, 0.5167], ["N", 0.6667, 0.8333, 0.5167], ["N", 0.5, 0.0, 0.5167], ["N", 0.6667, 0.3333, 0.5167], ["N", 0.8333, 0.6667, 0.5167], ["N", 0.8333, 0.1667, 0.5167], ["Ga", 0.0, 0.5, 0.476], ["Ga", 0.1667, 0.8333, 0.476], ["Ga", 0.0, 0.0, 0.476], ["Ga", 0.1667, 0.3333, 0.476], ["Ga", 0.3333, 0.6667, 0.476], ["Ga", 0.3333, 0.1667, 0.476], ["Ga", 0.5, 0.5, 0.476], ["Ga", 0.6667, 0.8333, 0.476], ["Ga", 0.5, 0.0, 0.476], ["Ga", 0.6667, 0.3333, 0.476], ["Ga", 0.8333, 0.6667, 0.476], ["Ga", 0.8333, 0.1667, 0.476], ["N", 0.1667, 0.6667, 0.4627], ["N", 0.3333, 1.0, 0.4627], ["N", 0.1667, 0.1667, 0.4627], ["N", 0.3333, 0.5, 0.4627], ["N", 0.5, 0.8333, 0.4627], ["N", 0.5, 0.3333, 0.4627], ["N", 0.6667, 0.6667, 0.4627], ["N", 0.8333, 1.0, 0.4627], ["N", 0.6667, 0.1667, 0.4627], ["N", 0.8333, 0.5, 0.4627], ["N", 0.0, 0.8333, 0.4627], ["N", 1.0, 0.3333, 0.4627], ["Ga", 0.1667, 0.6667, 0.4219], ["Ga", 0.3333, 1.0, 0.4219], ["Ga", 0.1667, 0.1667, 0.4219], ["Ga", 0.3333, 0.5, 0.4219], ["Ga", 0.5, 0.8333, 0.4219], ["Ga", 0.5, 0.3333, 0.4219], ["Ga", 0.6667, 0.6667, 0.4219], ["Ga", 0.8333, 1.0, 0.4219], ["Ga", 0.6667, 0.1667, 0.4219], ["Ga", 0.8333, 0.5, 0.4219], ["Ga", 0.0, 0.8333, 0.4219], ["Ga", 1.0, 0.3333, 0.4219], ["N", 0.0, 0.5, 0.4086], ["N", 0.1667, 0.8333, 0.4086], ["N", 0.0, 0.0, 0.4086], ["N", 0.1667, 0.3333, 0.4086], ["N", 0.3333, 0.6667, 0.4086], ["N", 0.3333, 0.1667, 0.4086], ["N", 0.5, 0.5, 0.4086], ["N", 0.6667, 0.8333, 0.4086], ["N", 0.5, 0.0, 0.4086], ["N", 0.6667, 0.3333, 0.4086], ["N", 0.8333, 0.6667, 0.4086], ["N", 0.8333, 0.1667, 0.4086], ["Ga", 0.0, 0.5, 0.3678], ["Ga", 0.1667, 0.8333, 0.3678], ["Ga", 0.0, 0.0, 0.3678], ["Ga", 0.1667, 0.3333, 0.3678], ["Ga", 0.3333, 0.6667, 0.3678], ["Ga", 0.3333, 0.1667, 0.3678], ["Ga", 0.5, 0.5, 0.3678], ["Ga", 0.6667, 0.8333, 0.3678], ["Ga", 0.5, 0.0, 0.3678], ["Ga", 0.6667, 0.3333, 0.3678], ["Ga", 0.8333, 0.6667, 0.3678], ["Ga", 0.8333, 0.1667, 0.3678], ["N", 0.1667, 0.6667, 0.3545], ["N", 0.3333, 1.0, 0.3545], ["N", 0.1667, 0.1667, 0.3545], ["N", 0.3333, 0.5, 0.3545], ["N", 0.5, 0.8333, 0.3545], ["N", 0.5, 0.3333, 0.3545], ["N", 0.6667, 0.6667, 0.3545], ["N", 0.8333, 1.0, 0.3545], ["N", 0.6667, 0.1667, 0.3545], ["N", 0.8333, 0.5, 0.3545], ["N", 0.0, 0.8333, 0.3545], ["N", 1.0, 0.3333, 0.3545], ["H", 0.3333, 1.0, 0.3333], ["H", 0.1667, 0.1667, 0.3333], ["H", 0.3333, 0.5, 0.3333], ["H", 0.5, 0.8333, 0.3333], ["H", 0.6667, 0.6667, 0.3333], ["H", 0.6667, 0.1667, 0.3333], ["H", 0.8333, 0.5, 0.3333], ["H", 0.0, 0.8333, 0.3333], ["H", 1.0, 0.3333, 0.3333], ["Ga", 0.0018, 0.4998, 0.9999], ["Ga", 0.1643, 0.8356, 0.0007], ["Ga", 0.0011, 0.0017, 0.9974], ["Ga", 0.1664, 0.328, 0.9988], ["Ga", 0.3282, 0.6638, 0.0018], ["Ga", 0.3405, 0.1663, 0.9992], ["Ga", 0.4977, 0.4964, 0.0015], ["Ga", 0.6671, 0.8313, 0.0028], ["Ga", 0.4988, 0.9994, 0.0022], ["Ga", 0.6711, 0.3374, 0.9986], ["Ga", 0.8349, 0.669, 0.0008], ["Ga", 0.8319, 0.1656, 0.9981], ["N", 0.1659, 0.6684, 0.0137], ["N", 0.3333, 0.9981, 0.0141], ["N", 0.1718, 0.1649, 0.0125], ["N", 0.3304, 0.4987, 0.0131], ["N", 0.4978, 0.8309, 0.0135], ["N", 0.5042, 0.3337, 0.0136], ["N", 0.6655, 0.6651, 0.0146], ["N", 0.8326, 0.0006, 0.0127], ["N", 0.6659, 0.167, 0.0129], ["N", 0.8379, 0.5036, 0.0134], ["N", 0.9993, 0.8366, 0.0134], ["N", 0.0004, 0.3302, 0.0124], ["Ga", 0.1659, 0.667, 0.0542], ["Ga", 0.3329, 0.0002, 0.0543], ["Ga", 0.1675, 0.1661, 0.0532], ["Ga", 0.3325, 0.4991, 0.054], ["Ga", 0.4996, 0.8331, 0.0546], ["Ga", 0.5008, 0.3328, 0.0539], ["Ga", 0.6668, 0.6661, 0.0547], ["Ga", 0.8345, 0.0012, 0.0535], ["Ga", 0.6674, 0.1677, 0.0536], ["Ga", 0.8339, 0.5005, 0.0538], ["Ga", 0.9997, 0.8344, 0.0538], ["Ga", 0.0002, 0.3326, 0.0533], ["N", 0.0, 0.5, 0.0674], ["N", 0.1667, 0.8333, 0.0674], ["N", 0.0, 0.0, 0.0674], ["N", 0.1667, 0.3333, 0.0674], ["N", 0.3333, 0.6667, 0.0674], ["N", 0.3333, 0.1667, 0.0674], ["N", 0.5, 0.5, 0.0674], ["N", 0.6667, 0.8333, 0.0674], ["N", 0.5, 0.0, 0.0674], ["N", 0.6667, 0.3333, 0.0674], ["N", 0.8333, 0.6667, 0.0674], ["N", 0.8333, 0.1667, 0.0674], ["Ga", 0.0, 0.5, 0.1081], ["Ga", 0.1667, 0.8333, 0.1081], ["Ga", 0.0, 0.0, 0.1081], ["Ga", 0.1667, 0.3333, 0.1081], ["Ga", 0.3333, 0.6667, 0.1081], ["Ga", 0.3333, 0.1667, 0.1081], ["Ga", 0.5, 0.5, 0.1081], ["Ga", 0.6667, 0.8333, 0.1081], ["Ga", 0.5, 0.0, 0.1081], ["Ga", 0.6667, 0.3333, 0.1081], ["Ga", 0.8333, 0.6667, 0.1081], ["Ga", 0.8333, 0.1667, 0.1081], ["N", 0.1667, 0.6667, 0.1215], ["N", 0.3333, 1.0, 0.1215], ["N", 0.1667, 0.1667, 0.1215], ["N", 0.3333, 0.5, 0.1215], ["N", 0.5, 0.8333, 0.1215], ["N", 0.5, 0.3333, 0.1215], ["N", 0.6667, 0.6667, 0.1215], ["N", 0.8333, 1.0, 0.1215], ["N", 0.6667, 0.1667, 0.1215], ["N", 0.8333, 0.5, 0.1215], ["N", 0.0, 0.8333, 0.1215], ["N", 1.0, 0.3333, 0.1215], ["Ga", 0.1667, 0.6667, 0.1622], ["Ga", 0.3333, 1.0, 0.1622], ["Ga", 0.1667, 0.1667, 0.1622], ["Ga", 0.3333, 0.5, 0.1622], ["Ga", 0.5, 0.8333, 0.1622], ["Ga", 0.5, 0.3333, 0.1622], ["Ga", 0.6667, 0.6667, 0.1622], ["Ga", 0.8333, 1.0, 0.1622], ["Ga", 0.6667, 0.1667, 0.1622], ["Ga", 0.8333, 0.5, 0.1622], ["Ga", 0.0, 0.8333, 0.1622], ["Ga", 1.0, 0.3333, 0.1622], ["N", 0.0, 0.5, 0.1755], ["N", 0.1667, 0.8333, 0.1755], ["N", 0.0, 0.0, 0.1755], ["N", 0.1667, 0.3333, 0.1755], ["N", 0.3333, 0.6667, 0.1755], ["N", 0.3333, 0.1667, 0.1755], ["N", 0.5, 0.5, 0.1755], ["N", 0.6667, 0.8333, 0.1755], ["N", 0.5, 0.0, 0.1755], ["N", 0.6667, 0.3333, 0.1755], ["N", 0.8333, 0.6667, 0.1755], ["N", 0.8333, 0.1667, 0.1755], ["Ga", 0.0, 0.5, 0.2163], ["Ga", 0.1667, 0.8333, 0.2163], ["Ga", 0.0, 0.0, 0.2163], ["Ga", 0.1667, 0.3333, 0.2163], ["Ga", 0.3333, 0.6667, 0.2163], ["Ga", 0.3333, 0.1667, 0.2163], ["Ga", 0.5, 0.5, 0.2163], ["Ga", 0.6667, 0.8333, 0.2163], ["Ga", 0.5, 0.0, 0.2163], ["Ga", 0.6667, 0.3333, 0.2163], ["Ga", 0.8333, 0.6667, 0.2163], ["Ga", 0.8333, 0.1667, 0.2163], ["N", 0.1667, 0.6667, 0.2296], ["N", 0.3333, 1.0, 0.2296], ["N", 0.1667, 0.1667, 0.2296], ["N", 0.3333, 0.5, 0.2296], ["N", 0.5, 0.8333, 0.2296], ["N", 0.5, 0.3333, 0.2296], ["N", 0.6667, 0.6667, 0.2296], ["N", 0.8333, 1.0, 0.2296], ["N", 0.6667, 0.1667, 0.2296], ["N", 0.8333, 0.5, 0.2296], ["N", 0.0, 0.8333, 0.2296], ["N", 1.0, 0.3333, 0.2296], ["H", 0.3333, 1.0, 0.2508], ["H", 0.1667, 0.1667, 0.2508], ["H", 0.3333, 0.5, 0.2508], ["H", 0.5, 0.8333, 0.2508], ["H", 0.6667, 0.6667, 0.2508], ["H", 0.6667, 0.1667, 0.2508], ["H", 0.8333, 0.5, 0.2508], ["H", 0.0, 0.8333, 0.2508], ["H", 1.0, 0.3333, 0.2508], ["Ge", 0.6575, 0.798, 0.9], ["Al", 0.5222, 0.7302, 0.839], ["O", 0.8041, 0.6133, 0.7954], ["O", 0.3996, 0.5225, 0.673], ["O", 0.7865, 0.453, 0.8436], ["O", 0.5496, 0.7047, 0.7204], ["O", 0.3339, 0.8938, 0.8321], ["O", 0.2816, 0.5294, 0.7465], ["O", 0.8125, 0.1627, 0.9602], ["O", 0.3217, 0.3971, 0.8503], ["Ge", 0.9783, 0.3166, 0.7961], ["Ge", 0.7691, 0.2693, 0.9409], ["O", 0.1423, 0.4256, 0.811], ["O", 0.1385, 0.7013, 0.9162], ["O", 0.5569, 0.288, 0.7587], ["O", 0.4517, 0.7907, 0.6713], ["O", 0.635, 0.7608, 0.8656], ["O", 0.3278, 0.6831, 0.9603], ["O", 0.6629, 0.2886, 0.6231], ["Ge", 0.943, 0.2663, 0.8896], ["O", 0.1537, 0.035, 0.6657], ["Al", 0.6098, 0.3357, 0.8441], ["O", 0.6109, 0.1709, 0.9216], ["O", 0.0204, 0.7297, 0.7306], ["O", 0.3802, 0.9942, 0.6684], ["O", 0.6303, 0.2503, 0.6797], ["Ge", 0.7349, 0.2455, 0.6506], ["O", 0.8887, 0.3422, 0.6696], ["O", 0.6076, 0.9287, 0.832], ["Ge", 0.0749, 0.0432, 0.8328], ["Ge", 0.2152, 0.4709, 0.8446], ["O", 0.696, 0.8855, 0.6223], ["O", 0.2861, 0.6298, 0.6222], ["O", 0.1987, 0.1108, 0.8593], ["O", 0.9977, 0.0288, 0.9611], ["O", 0.5311, 0.5298, 0.7639], ["Al", 0.5213, 0.6925, 0.6847], ["O", 0.4126, 0.1726, 0.9641], ["O", 0.4644, 0.9622, 0.6202], ["O", 0.068, 0.3897, 0.8665], ["Ge", 0.1622, 0.5908, 0.9383], ["O", 0.5101, 0.0342, 0.7844], ["O", 0.5096, 0.8119, 0.9123], ["O", 0.9898, 0.53, 0.6205], ["O", 0.0666, 0.6859, 0.6728], ["Ge", 0.1955, 0.3311, 0.9273], ["O", 0.5022, 0.3909, 0.7089], ["O", 0.1039, 0.1498, 0.8023], ["Ge", 0.46, 0.6471, 0.7503], ["O", 0.2192, 0.8179, 0.7786], ["O", 0.2737, 0.1174, 0.6211], ["O", 0.572, 0.1778, 0.8261], ["Ge", 0.4756, 0.3668, 0.7437], ["O", 0.6827, 0.0618, 0.6599], ["O", 0.4936, 0.5597, 0.6212], ["O", 0.1161, 0.991, 0.7527], ["O", 0.2105, 0.3272, 0.9622], ["Ge", 0.497, 0.9425, 0.6545], ["Ge", 0.658, 0.6256, 0.6421], ["Al", 0.9647, 0.0043, 0.9265], ["O", 0.2071, 0.4897, 0.9171], ["O", 0.8206, 0.6933, 0.9631], ["Al", 0.4004, 0.8878, 0.7636], ["O", 0.8032, 0.6817, 0.6214], ["O", 0.0316, 0.1944, 0.9115], ["O", 0.8495, 0.1653, 0.8107], ["Ge", 0.1158, 0.1386, 0.6431], ["O", 0.0582, 0.6482, 0.8249], ["O", 0.6175, 0.4638, 0.6558], ["Ge", 0.6255, 0.5532, 0.7984], ["O", 0.0433, 0.9114, 0.9134], ["O", 0.9848, 0.0335, 0.6182], ["O", 0.2806, 0.281, 0.7518], ["O", 0.3111, 0.3, 0.9079], ["O", 0.6237, 0.7914, 0.9634], ["O", 0.7311, 0.3723, 0.9623], ["Ge", 0.3278, 0.275, 0.8725], ["Ge", 0.1535, 0.8621, 0.9279], ["O", 0.1753, 0.8217, 0.6257], ["Ge", 0.4537, 0.0883, 0.9393], ["Al", 0.8014, 0.0579, 0.8397], ["Ge", 0.5052, 0.9983, 0.8208], ["O", 0.0208, 0.2782, 0.7626], ["O", 0.4929, 0.298, 0.87], ["Ge", 0.1621, 0.3562, 0.7406], ["O", 0.3335, 0.9194, 0.7334], ["O", 0.1708, 0.8493, 0.9633], ["Ge", 0.1651, 0.8666, 0.7447], ["O", 0.7955, 0.5329, 0.705], ["O", 0.5739, 0.6611, 0.8118], ["Ge", 0.6452, 0.4095, 0.6873], ["O", 0.5538, 0.3801, 0.8109], ["O", 0.5117, 0.5002, 0.9636], ["O", 0.9085, 0.9868, 0.8436], ["O", 0.3414, 0.647, 0.8433], ["Ge", 0.2004, 0.127, 0.7765], ["O", 0.8019, 0.9429, 0.9119], ["O", 0.1592, 0.5015, 0.6616], ["O", 0.968, 0.1273, 0.6628], ["Ge", 0.6573, 0.6404, 0.9503], ["Ge", 0.2549, 0.9832, 0.6452], ["Ge", 0.0417, 0.3893, 0.6869], ["Ge", 0.827, 0.0387, 0.638], ["Ge", 0.8853, 0.5317, 0.8143], ["O", 0.333, 0.1232, 0.7935], ["Ge", 0.1732, 0.8178, 0.8147], ["O", 0.0318, 0.4902, 0.7145], ["O", 0.896, 0.4177, 0.7905], ["O", 0.2056, 0.3248, 0.6268], ["Ge", 0.9778, 0.6087, 0.7029], ["O", 0.4931, 0.9683, 0.9617], ["O", 0.8057, 0.1452, 0.8701], ["Al", 0.1226, 0.635, 0.6424], ["O", 0.0374, 0.4972, 0.9626], ["O", 0.3255, 0.9843, 0.9159], ["O", 0.0786, 0.9023, 0.8167], ["O", 0.6799, 0.7371, 0.669], ["Al", 0.5135, 0.2106, 0.7916], ["O", 0.4655, 0.7777, 0.7704], ["O", 0.114, 0.3028, 0.7063], ["O", 0.6426, 0.6453, 0.9147], ["Ge", 0.3116, 0.5066, 0.6426], ["O", 0.8914, 0.3507, 0.9135], ["O", 0.8414, 0.1874, 0.6205], ["Ge", 0.4933, 0.8192, 0.9476]]}, "definitions": "The barrier for holes is the channel's valence edge less the insulator's, and that for electrons is the insulator's conduction edge less the channel's. By our own rule, the glass's valence edge passes over one filled level for every 20 anions, which in oxides usually puts it 0.2 to 0.7 eV under the highest, and with nitrogen can put it further. Its conduction edge passes over up to as many empty levels that are spread over fewer than ten atoms.", "run_times": ["r²SCAN and HSE06 on the channel's crystal (4 atoms): 11 s on 16 vCPUs (Intel Xeon).", "melt, quench and vibrations of the glass with PET-MAD, 6 runs (116 atoms): 2,200 to 2,791 s each on 4 vCPUs (AMD EPYC).", "r²SCAN relaxation of the glass in the DFT code, 6 runs (116 atoms): 243 to 450 s each on 16 vCPUs (Intel Xeon).", "levels of the glass in the DFT code, once with HSE06 and twice with dielectric-dependent PBE0, 6 runs (116 atoms): 543 to 1,738 s each on 16 vCPUs (Intel Xeon).", "melt and quench of the insulator on the channel with PET-MAD, 10 runs (293 atoms): 981 to 2,770 s each on 16 vCPUs (AMD EPYC, Intel Xeon).", "r²SCAN relaxation of the stack in the DFT code, 10 runs (383 atoms): 373 to 1,180 s each on 16 vCPUs (Intel Xeon)."]}